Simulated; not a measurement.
{"formula": "LiCu3MnS4", "space_group": "P-43m", "property": "plasma frequency and Fermi velocity", "method": {"name": "r²SCAN", "program": "The DFT code and BoltzTraP2 26.3.1", "known_error": "In our tests on 28 metals, its plasma frequencies missed the measured ones by 13% in the median and were mostly too high, most of all in the magnets Fe and FeSn, at 1.7 and 2.6 times the measured."}, "notes": ["BoltzTraP2 interpolated the bands from 60 irreducible k-points. The sums over the Fermi surface are at 300 K, without spin–orbit coupling. The plasma frequency is Drude's, unscreened. All electrons are taken to have one mean free path λ, which isn't calculated. Correlations that make electrons heavier are left out.", "These are the figures of the magnetic order that is given, and can change much with that order.", "The remaining notes are on the crystal's structure and ground state.", "r²SCAN can give a metal moments that are too large, or that the real one lacks, and can choose the wrong order."], "caution": "The crystal's structure or ground state is in some doubt; see the notes after the results.", "structure": {"cell": {"a": 5.429}, "sites": [["Li", "1a", 0, 0, 0], ["Cu", "3c", 0, 0.5, 0.5], ["Mn", "1b", 0.5, 0.5, 0.5], ["S", "4e", 0.2591, 0.2591, 0.2591]], "relaxed_in": "r²SCAN", "starting_structure": "a calculated one from the Open Quantum Materials Database"}, "values": {"plasma_frequency_eV": 1.76, "rms_fermi_velocity_1e5_m_per_s": 2.16, "resistivity_times_mean_free_path_1e-16_ohm_m2": 37.8, "spin_polarisation_of_current_percent": 100}, "ground_state": {"method": "r²SCAN", "program": "dft", "energy_above_hull_meV_per_atom": 33, "magnetic_order": "ferromagnetic"}, "notes_on_the_results": {"notes": ["The mean plasma frequency is 1.76 eV for the majority spin and 0.00 eV for the minority spin, which add in squares. In these sums the two spins have 0.45 and 0.00 states per eV and atom. With one relaxation time, the current's spin polarisation is 100%, in favour of the majority spin.", "The remaining notes are on the crystal's structure and ground state.", "The Mn ions lie on a symmetry axis and, by a rough count from the net moment, may have their d level partly filled. Uniform strains that split it led to no clearly lower state, but no run started from a Jahn–Teller distortion that alternates from ion to ion. So r²SCAN could have missed a gap that needs such a distortion, or an order of the orbitals or charges."]}, "run_times": {"this_property": ["r²SCAN single point with band energies (9 atoms, 686 k-points, bands at 28 k-points, spin-polarised): 61 s on 4 vCPUs (Intel Xeon).", "r²SCAN single point with band energies, 2 runs (9 atoms, 686 k-points, spin-polarised): 16 s (bands at 60 k-points) and 54 s (bands at 320 k-points) on 16 vCPUs (Intel Xeon).", "BoltzTraP2, band interpolation and Boltzmann transport, 2 runs (9 atoms, 11 bands): 3 s (28 irreducible k-points) and 3 s (60 irreducible k-points) on 4 vCPUs (AMD EPYC).", "Together these used 23 vCPU-minutes."]}}